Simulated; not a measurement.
{"formula": "ZrS2", "space_group": "P-3m1", "property": "the optical frequencies, with the atoms that move in each", "method": {"name": "lattice dynamics at Γ, starting from the crystal as relaxed in HSE06", "program": "our DFT code", "run_in": "HSE06", "as_run": ["Our DFT code calculated the vibrations at Γ by perturbation theory in HSE06, for the relaxed crystal."], "in_general": "The harmonic frequencies at the zone centre of the primitive cell are calculated in the ground state's own method and magnetic order, for a metal or an insulator. They leave out the longitudinal shift, anharmonicity and the rest of the zone, so they can't show that a crystal is stable. Against 15 or more crystals' measurements, r²SCAN's and HSE06's highest frequency was typically 2 or 3% off, more if soft. Our DFT code gives the force constants, or VASP the forces on displaced atoms, from which our own scripts take them. The scripts impose the crystal's symmetry and the acoustic sum rule, and find the modes."}, "notes": ["Our DFT code calculated the vibrations at Γ by perturbation theory in HSE06, for the relaxed crystal."], "structure": {"cell": {"a": 3.677, "c": 6.598}, "sites": [["Zr", "1a", 0, 0, 0], ["S", "2d", "1/3", "2/3", 0.2173]], "relaxed_in": "HSE06", "starting_structure": "a calculated one from the Materials Project"}, "values": {"lowest_optical_vibration_at_Γ_in_cm⁻¹": 160, "highest_vibration_at_Γ_without_the_longitudinal_shift_in_cm⁻¹": 341}, "notes_on_the_results": {"notes": ["Optical vibrations at Γ in cm⁻¹, each with the element that has the largest share of its kinetic energy: 160 (×2, 59% S), 253 (×2, 100% S), 317 (100% S), 341 (59% S). In a polar crystal these are the transverse frequencies.", "Each element's frequency in cm⁻¹, if one of its atoms moved in every primitive cell, all in step, with the other atoms held, as a root mean square over sites and directions: Zr 152 and S 233. That leaves out the forces between an atom and its own copies, the nearest 3.7 Å away, so an atom that moved alone could be far faster. The root mean square of all the frequencies at Γ, with the three acoustic ones as zero, is 210 cm⁻¹."]}, "run_times": {"this_calculation": ["Our DFT code, HSE06 DFPT Γ-point phonons with their ground state (3 atoms, 243 k-points): 83 s on 16 vCPUs (AMD EPYC)."]}}